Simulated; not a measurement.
{"formula": "Hf4Fe3Cu", "space_group": "P4/mmm", "property": "Bader charges", "method": {"name": "r²SCAN, with Bader's analysis of the density", "program": "our DFT code", "known_error": "In our tests on over 100 crystals, our DFT code's and VASP's mean charges of an element differed by 0.01 e in the median, and by about 0.3 e at most, in perchlorates, where our DFT code's match a calculation with all the electrons."}, "notes": ["A Bader charge is not an oxidation state: in a salt it's usually smaller, and in an alloy it also counts how the atoms share the space.", "Our own script averages the atoms' charges, and gives any maximum of the density on a bond between two like atoms of a non-metal or metalloid to those atoms.", "Electrons between the atoms, as in an electride, count as an atom's unless the density has a maximum there.", "The values leave out spin–orbit coupling.", "The remaining notes are on the crystal's structure and ground state.", "r²SCAN puts the magnetic metals Cr, Fe and Co too low in energy beside many of their compounds, so one that has been made can seem unstable, most of all where that element is among its competing phases.", "r²SCAN can give a metal moments that are too large, or that the real one lacks, and can choose the wrong order."], "caution": "The crystal's structure or ground state is in some doubt; see the notes after the results.", "structure": {"cell": {"a": 3.167, "c": 12.668}, "sites": [["Hf", "2g", 0, 0, 0.1223], ["Hf", "2g", 0, 0, 0.3668], ["Fe", "1c", 0.5, 0.5, 0], ["Fe", "2h", 0.5, 0.5, 0.2484], ["Cu", "1d", 0.5, 0.5, 0.5]], "relaxed_in": "r²SCAN", "starting_structure": "a calculated one from the Alexandria database"}, "values": {"mean_charges_e": {"Hf": 1.28, "Fe": -1.3, "Cu": -1.19}, "mean_basin_volumes_Å3": {"Hf": 14.3, "Fe": 17.3, "Cu": 17.8}}, "ground_state": {"method": "r²SCAN", "program": "our DFT code", "energy_above_hull_meV_per_atom": 71, "magnetic_order": "ferrimagnetic", "kind_of_order_is_decided_in_this_method": false}, "notes_on_the_results": {"notes": ["The remaining notes are on the crystal's structure and ground state.", "The magnetic order is undecided, since the lowest states are too close to rank with confidence."]}, "run_times": {"this_property": ["Our DFT code, r²SCAN single point with Bader charges (8 atoms, 784 k-points, spin-polarised): 3.0 min on 4 vCPUs (AMD EPYC)."]}}